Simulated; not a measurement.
{"formula": "Cs3NaMn2Cl9", "space_group": "P-3m1", "property": "relaxed structure and formation energy", "method": {"name": "r²SCAN+U+rVV10 (U = 1.7 eV on Mn)", "program": "dft", "known_error": "On oxides and halides with a U in our tests, it missed measured formation enthalpies by 0.03 eV per atom and volumes by 2% on average. Its competing phases and elements may have used any of our builds. Put on one zero, their energies agreed within 0.13 meV per atom in nine of ten, but about one magnetic run in fifty ended in another state."}, "notes": ["A learned potential took the relaxation's first steps, and DFT finished it. No distortion of lower symmetry was looked for, except any that an order of spins or orbitals brings, so the crystal may be unstable against one.", "The hull is built from a list of measured and predicted phases of these elements, in the same method. Most of those were relaxed by a learned potential and then loosely by DFT, which in a few left the potential's cell as it was.", "The energies of the metals with a U, and of O₂, F₂ and Cl₂, each have a shift that is fitted to measured formation enthalpies.", "The states at the Fermi level are averaged over about 0.1 eV.", "A label such as Cs1 counts that element's sites, in the structure's order.", "The formation energy is relative to bcc Cs, bcc Na, Mn's fitted energy and Cl₂'s fitted energy.", "Our list of phases has no other structure of this formula, so none was compared.", "r²SCAN+U+rVV10 can choose the wrong magnetic order, or give one to a crystal that really has none."], "caution": "Some of these results are doubtful; see the notes after them.", "structure": {"cell": {"a": 7.201, "c": 8.896}, "sites": [["Cs", "1a", 0, 0, 0], ["Cs", "2d", "1/3", "2/3", 0.3412], ["Na", "1b", 0, 0, 0.5], ["Mn", "2d", "1/3", "2/3", 0.8343], ["Cl", "3e", 0.5, 0, 0], ["Cl", "6i", 0.1734, 0.8266, 0.683]], "relaxed_in": "r²SCAN+U+rVV10 (U = 1.7 eV on Mn)", "before_relaxation": {"source": "a calculated one from the Alexandria database", "space_group": "P-3m1", "cell": {"a": 7.323, "c": 9.067}, "sites": [["Cs", "1a", 0, 0, 0], ["Cs", "2d", "1/3", "2/3", 0.3381], ["Na", "1b", 0, 0, 0.5], ["Mn", "2d", "1/3", "2/3", 0.835], ["Cl", "3e", 0.5, 0, 0], ["Cl", "6i", 0.1762, 0.8238, 0.6873]]}}, "values": {"formation_energy_eV_per_atom": -1.935, "energy_above_hull_meV_per_atom": 0, "band_gap_eV": 0.0, "states_at_fermi_level_per_eV_per_atom": 0.15, "unenhanced_sommerfeld_coefficient_mJ_per_K2_per_mol_of_atoms": 0.36, "density_g_per_cm3": 3.54, "volume_Å3_per_atom": 26.64, "magnetic_order": "ferromagnetic", "kind_of_order_is_decided_in_this_method": false, "net_moment_μB_per_formula_unit": 9.0, "dimensions_of_bonding": 3, "is_polar": false, "nearest_neighbours_Å": {"Mn–Cl": 2.41, "Na–Cl": 2.71, "Cs–Cl": 3.55}, "neighbours": {"Cs1": "12 Cl (6 at 3.55 and 6 at 3.60 Å) [CsCl₁₂ cuboctahedron]", "Cs2": "12 Cl (6 at 3.61, 3 at 3.64 and 3 at 3.68 Å) [CsCl₁₂ cuboctahedron]", "Na": "6 Cl at 2.71 Å [NaCl₆ octahedron]", "Mn": "6 Cl (3 at 2.41 and 3 at 2.55 Å) [MnCl₆ octahedron]", "Cl1": "2 Mn at 2.55 Å (180° apart) and 4 Cs (2 at 3.60 and 2 at 3.68 Å)", "Cl2": "1 Mn at 2.41 Å, 1 Na at 2.71 Å and 4 Cs (1 at 3.55, 2 at 3.61 and 1 at 3.64 Å)"}, "lowest_mixture_of_other_formulas": [{"formula": "CsMnCl3", "space_group": "R-3m", "share_of_atoms": 0.333, "formation_energy_eV_per_atom": -1.982}, {"formula": "Cs2MnCl6", "space_group": "Fm-3m", "share_of_atoms": 0.3, "formation_energy_eV_per_atom": -1.705, "structure_is_from": "the Materials Project"}, {"formula": "Cs2MnCl4", "space_group": "I4/mmm", "share_of_atoms": 0.233, "formation_energy_eV_per_atom": -2.071, "structure_is_from": "the Materials Project"}, {"formula": "NaCl", "space_group": "Fm-3m", "share_of_atoms": 0.133, "formation_energy_eV_per_atom": -2.091, "structure_is_from": "the Materials Project"}], "energy_above_that_mixture_meV_per_atom": -1}, "notes_on_the_results": {"notes": ["Through its 6 Cl, Na shares corners with 6 Mn. Through its 6 Cl, Mn shares corners with 3 Na and 3 Mn (Mn–Cl–Mn 180°). That count leaves out Cs.", "The magnetic order is undecided, since the lowest states are too close to rank with confidence.", "The Mn ions lie on a symmetry axis and, by a rough count from the net moment, may have their d level partly filled, and no run started from a Jahn–Teller distortion that alternates from ion to ion. So r²SCAN+U+rVV10 could have missed a gap that needs such a distortion, or an order of the orbitals or charges.", "Occupations of the d shells' natural orbitals, out of 1 for each spin, with U = 1.7 eV on Mn: Mn, majority 1.00 × 3, 0.91 × 2 and minority 0.12 × 2, 0.04 × 3.", "The electrons with a U may settle in several states, and this is the lowest that a search found in this cell.", "Its Fermi level lies about 0.2 eV below a gap of about 3.3 eV, with 1 hole between them for every 15 atoms.", "The crystal comes out as a metal with its U, which suits insulators: a U favours moments, and an order of charges or orbitals that would open a gap can be missed."]}, "run_times": {"relaxation_and_ground_state": ["The learned potential PET-OMat, first guess at the structure, which DFT may not use (15 atoms): 9 s on 4 vCPUs (Intel Xeon).", "r²SCAN+U+rVV10 single point, 4 runs (15 atoms, spin-polarised): from 23 s to 33 s (both of those: 36 k-points) on 4 vCPUs (Intel Xeon), summing to 1.8 min.", "r²SCAN+U+rVV10 single point, 11 runs (spin-polarised): from 7 s (15 atoms, 4×4×4 k-mesh, light settings) to 42 s (30 atoms, 144 k-points) on 16 vCPUs (Intel Xeon), summing to 4.0 min.", "r²SCAN+U+rVV10 search for the lowest filling of the orbitals, 2 runs (15 atoms, 9 k-points, spin-polarised, light settings): 21 to 49 s each on 4 vCPUs (Intel Xeon).", "r²SCAN+U+rVV10 relaxation (15 atoms, 5×5×5 k-mesh, spin-polarised, 5 steps): 27 s on 16 vCPUs (Intel Xeon).", "r²SCAN+U+rVV10 single point with band energies, 2 runs (15 atoms, 288 k-points, spin-polarised): 31 s (bands at 6 k-points) and 36 s (bands at 74 k-points) on 16 vCPUs (Intel Xeon).", "Together these used 1.7 vCPU-hours."]}}